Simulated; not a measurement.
{"formula": "TmPdSn", "space_group": "P-62m", "property": "electric field gradients and quadrupole couplings", "method": {"name": "r²SCAN", "program": "our DFT code", "known_error": "In our tests on 74 crystals, 83 quadrupole couplings of various elements lay typically 10% from the measured ones, and within 25% four times in five, though small ones can be far off."}, "notes": ["The gradients are for atoms at rest. Vzz is the tensor's principal value of largest size. A coupling is the size of eQVzz/h, for the isotope's tabulated quadrupole moment Q (Stone, IAEA, INDC(NDS)-0833, 2021). A site's number counts its element's sites in the structure's order.", "Spin–orbit coupling is left out, which can move the gradients at and beside Sn. In our tests it moved some heavy elements' by next to nothing, and Bi's in Bi₂Se₃ by over half.", "In our tests on five metals of lanthanides with 4f in the core, each relaxed in both codes, our DFT code's and VASP's gradients at atoms other than the lanthanide and Pt differed by up to a quarter, and small ones and their asymmetries by more.", "Any hyperfine field from the 4f moments of Tm is left out.", "The remaining notes are on the crystal's structure and ground state.", "Tm is calculated as trivalent, with its 4f electrons held in the core, so their moment and levels are left out. Its PAW file is pslibrary's, regenerated with an added f projector that was set by agreement with VASP.", "The ground state's values with spin–orbit coupling are our DFT code's without it, plus the changes that VASP finds in r²SCAN, since our DFT code can't add it with our PAW files that hold 4f electrons in the core."], "caution": "Some of these results are doubtful; see the notes after them.", "structure": {"cell": {"a": 7.438, "c": 3.946}, "sites": [["Tm", "3f", 0.406, 0, 0], ["Pd", "1a", 0, 0, 0], ["Pd", "2d", "1/3", "2/3", 0.5], ["Sn", "3g", 0.7403, 0, 0.5]], "relaxed_in": "r²SCAN", "starting_structure": "a calculated one from the Materials Project"}, "values": {"sites": {"Tm": {"Vzz_1e21_V_per_m2": null}, "Pd1": {"Vzz_1e21_V_per_m2": 1.38, "asymmetry": 0.0, "Vzz_axis": "along c", "isotope": "105Pd", "quadrupole_coupling_size_MHz": 22.1, "highest_NQR_line_MHz": 6.63}, "Pd2": {"Vzz_1e21_V_per_m2": 10.3, "asymmetry": 0.0, "Vzz_axis": "along c", "isotope": "105Pd", "quadrupole_coupling_size_MHz": 164, "highest_NQR_line_MHz": 49.1}, "Sn": {"Vzz_1e21_V_per_m2": 8.78, "asymmetry": 0.7}}}, "ground_state": {"method": "r²SCAN", "program": "our DFT code", "energy_above_hull_meV_per_atom": 0, "magnetic_order_without_4f_moments": "none"}, "notes_on_the_results": {"notes": ["In 10²¹ V/m², Vzz comes out as −5.54 (asymmetry 0.89) at Tm. That isn't given as a value, since the 4f electrons are frozen as a round shell, which leaves out their own gradient.", "By Löwdin's projections, Pd1's d orbitals hold 9.26 electrons, and dxy + dx²−y² − (dxz + dyz)/2 − dz² is +0.06, with z along the axis of Vzz; Pd2's d orbitals hold 9.30 electrons, and dxy + dx²−y² − (dxz + dyz)/2 − dz² is −0.01, with z along the axis of Vzz. These counts move charge from anions to cations, so they compare only between sites with like neighbours, and to about 0.03 electron. A positive imbalance makes Vzz more positive, but uneven p orbitals, which aren't counted, often outweigh it.", "The gradient at Pd1 and Pd2 is what is left of large parts that cancel. In our repeats of gradients over 0.3 × 10²¹ V/m² that passed our other checks, our DFT code's and VASP's sizes differed by over a quarter at 3 of 36 sites of Pd and 12 of 55 of Pt.", "At Sn, a coarser mesh of k-points may change the gradient by up to a quarter, or by 0.04 × 10²¹ V/m² where it is small.", "Where the asymmetry is near 1, Vzz's sign and axis say little.", "The remaining notes are on the crystal's structure and ground state.", "Learned potentials relaxed some other structures of this formula and put them higher, and DFT didn't calculate them, so one may still be lower."]}, "run_times": {"this_property": ["Our DFT code, r²SCAN single point with electric field gradients (9 atoms, 2,541 k-points): 23 s on 16 vCPUs (AMD EPYC).", "Our DFT code, r²SCAN single point with electric field gradients (9 atoms, 1,296 k-points): 49 s on 4 vCPUs (AMD EPYC).", "Our DFT code, r²SCAN single point (9 atoms, 637 k-points): 42 s on 4 vCPUs (AMD EPYC).", "Together these used 12 vCPU-minutes."]}}